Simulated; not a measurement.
{"formula": "Rb2KNa3Br6", "space_group": "C2/m", "property": "orbital make-up of the electronic states", "method": {"name": "r²SCAN+rVV10, with Löwdin's projections of the states", "program": "our DFT code", "known_error": "In our tests on 61 crystals, our DFT code and VASP agreed within 0.05 eV on a centre and 1 point on a share nine times in ten, but another choice of orbitals often changes a share by 10 to 60% of itself, and typically moves a centre by 0.1 eV, or by 0.3 for an early metal's d and 0.7 for a metal's p."}, "notes": ["Our DFT code projects the states on free atoms' orbitals, made orthogonal by Löwdin's method, and our own script averages over energy, so counts and shares are approximate.", "A shell's centre is the mean energy of the middle 80% of its filled states, over all its element's atoms, and its marks are the means around their 10% and 90% points. Its count includes its share of the bonds, so a formally empty shell has one too.", "Energies are from the valence-band top, and states are counted down to −17 eV. A shell may have gaps between its marks, so its centre is a mean and needn't be a level. Weight in a distant band can pull a mark far out, and the centre too.", "The shares of the highest filled and the lowest empty state are means over any states that are degenerate with them. Those within 0.3 eV can differ, since a flatter band nearby can outweigh that state.", "These states are calculated without spin–orbit coupling, which would split Br 4p and Rb 4p.", "The remaining notes are on the crystal's structure and ground state.", "The gap of a halide in r²SCAN+rVV10 is typically 25 to 35% too narrow, by our tests."], "caution": "Some of these results are doubtful; see the notes after them.", "values": {"filled_shells": {"Rb 4p": {"electrons_per_atom": 6.0, "centre_eV": -8.87, "lower_mark_eV": -9.0, "upper_mark_eV": -8.8}, "K 3p": {"electrons_per_atom": 6.0, "centre_eV": -11.66, "lower_mark_eV": -11.9, "upper_mark_eV": -11.6}, "Br 4p": {"electrons_per_atom": 5.8, "centre_eV": -0.66, "lower_mark_eV": -1.4, "upper_mark_eV": -0.2}}, "shares_within_0.3_eV_of_the_valence_band_top_percent": {"Br 4p": 98, "the rest": 2}, "shares_within_0.3_eV_of_the_conduction_band_bottom_percent": {"Br 4p": 2, "the rest": 98}, "shares_of_the_highest_filled_state_percent": {"Br 4p": 99, "the rest": 1}, "shares_of_the_lowest_empty_state_percent": {"the rest": 100}}, "structure": {"cell": {"a": 19.609, "b": 4.424, "c": 9.034, "beta": 104.75}, "sites": [["Rb", "4i", 0.3331, 0, 0.6666], ["K", "2a", 0, 0, 0], ["Na", "2c", 0, 0, 0.5], ["Na", "4i", 0.3336, 0, 0.1645], ["Br", "4i", 0.1572, 0, 0.606], ["Br", "4i", 0.1724, 0, 0.0604], ["Br", "4i", 0.4919, 0, 0.2617]], "relaxed_in": "r²SCAN+rVV10", "starting_structure": "a calculated one from the Alexandria database"}, "ground_state": {"method": "r²SCAN+rVV10", "program": "our DFT code", "energy_above_hull_meV_per_atom": 26, "magnetic_order": "none"}, "notes_on_the_results": {"notes": ["The highest energy at which Rb 4p holds most of the states is −8.72 eV, and the next band begins 7.05 eV above that. The highest energy at which K 3p holds most of the states is −11.52 eV, and the next band begins 2.50 eV above that.", "The rest of the states lies in shells that aren't named, such as most elements' outer s, or in no orbital, as between the atoms. At the conduction-band bottom it is so large that the named shells are a poor description. Most metals' empty p shells aren't projected on, so their neighbours' counts and shares take in part of that weight."]}, "run_times": {"this_property": ["Our DFT code, r²SCAN+rVV10 single point with density of states (12 atoms, 108 k-points, 1,183-point k-mesh for the density of states): 1.8 min on 16 vCPUs (Intel Xeon)."]}}